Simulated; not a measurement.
{"formula": "HfNb3Al2C2", "space_group": "P3m1", "property": "relaxed structure and formation energy", "method": {"name": "r²SCAN", "program": "dft", "known_error": "On alloys and other crystals with few anions or none in our tests, it missed measured formation enthalpies by 0.05 eV per atom and volumes by 1.5% on average. Its competing phases and elements may have used any of our builds. Put on one zero, their energies agreed within 0.13 meV per atom in nine of ten, but about one magnetic run in fifty ended in another state."}, "notes": ["A learned potential took the relaxation's first steps, and DFT finished it. No distortion of lower symmetry was looked for, except any that an order of spins or orbitals brings, so the crystal may be unstable against one.", "The values with spin–orbit coupling rest on a further run, with no atom moved. All the others leave it out.", "The hull is built from a list of measured and predicted phases of these elements, in the same method. Most of those were relaxed by a learned potential and then loosely by DFT, which in a few left the potential's cell as it was.", "In our tests the cohesive energies of 22 transition metals missed by 0.4 eV per atom on average, and a compound carries its elements' errors in proportion.", "The states at the Fermi level are averaged over about 0.1 eV.", "A label such as Nb1 counts that element's sites, in the structure's order.", "The formation energy is relative to hcp Hf, bcc Nb, fcc Al and graphite.", "Our list of phases has no other structure of this formula, so none was compared."], "structure": {"cell": {"a": 3.135, "c": 14.084}, "sites": [["Hf", "1a", 0, 0, 0], ["Nb", "1a", 0, 0, 0.3264], ["Nb", "1b", "1/3", "2/3", 0.502], ["Nb", "1b", "1/3", "2/3", 0.819], ["Al", "1a", 0, 0, 0.6601], ["Al", "1b", "1/3", "2/3", 0.1682], ["C", "1c", "2/3", "1/3", 0.414], ["C", "1c", "2/3", "1/3", 0.9072]], "relaxed_in": "r²SCAN", "before_relaxation": {"source": "a calculated one, made by putting other elements into a structure from the Materials Project or the Crystallography Open Database and relaxing it with the learned potential PET-OMat", "space_group": "P3m1", "cell": {"a": 3.175, "c": 14.005}, "sites": [["Hf", "1a", 0, 0, 0], ["Nb", "1a", 0, 0, 0.3289], ["Nb", "1b", "1/3", "2/3", 0.5035], ["Nb", "1b", "1/3", "2/3", 0.8211], ["Al", "1a", 0, 0, 0.6624], ["Al", "1b", "1/3", "2/3", 0.1698], ["C", "1c", "2/3", "1/3", 0.4159], ["C", "1c", "2/3", "1/3", 0.9088]]}}, "values": {"formation_energy_eV_per_atom": -0.643, "energy_above_hull_meV_per_atom": 45, "cohesive_energy_eV_per_atom": 6.65, "band_gap_eV": 0.0, "states_at_fermi_level_per_eV_per_atom": 0.37, "unenhanced_sommerfeld_coefficient_mJ_per_K2_per_mol_of_atoms": 0.87, "density_g_per_cm3": 7.42, "volume_Å3_per_atom": 14.98, "magnetic_order": "none", "formation_energy_with_spin_orbit_eV_per_atom": -0.644, "band_gap_with_spin_orbit_eV": 0.0, "states_at_fermi_level_with_spin_orbit_per_eV_per_atom": 0.37, "dimensions_of_bonding": 3, "is_polar": true, "nearest_neighbours_Å": {"Nb–C": 2.19, "Hf–C": 2.23, "Nb–Al": 2.87}, "neighbours": {"Hf": "3 C at 2.23 Å, 3 Al at 2.98 Å, 3 Nb at 3.13 Å and 6 Hf at 3.13 Å", "Nb1 and Nb2": "3 C at 2.19 Å, 3 Al at 2.87 Å and 9 Nb at 3.06 to 3.13 Å", "Nb3": "3 C at 2.20 Å, 3 Al at 2.88 Å, 3 Hf at 3.13 Å and 6 Nb at 3.13 Å", "Al1": "6 Nb (3 at 2.87 and 3 at 2.88 Å) and 6 Al at 3.13 Å [anticuboctahedron]", "Al2": "3 Nb at 2.87 Å, 3 Hf at 2.98 Å and 6 Al at 3.13 Å [anticuboctahedron]", "C1": "6 Nb at 2.19 Å [CNb₆ octahedron]", "C2": "3 Nb at 2.20 Å and 3 Hf at 2.23 Å [CNb₃Hf₃ octahedron]"}, "lowest_mixture_of_other_formulas": [{"formula": "Nb3Al2C", "space_group": "P4_132", "share_of_atoms": 0.75, "formation_energy_eV_per_atom": -0.555, "structure_is_from": "the Materials Project"}, {"formula": "HfC", "space_group": "Fm-3m", "share_of_atoms": 0.25, "formation_energy_eV_per_atom": -1.086, "structure_is_from": "the Materials Project"}], "energy_above_that_mixture_meV_per_atom": 45}, "notes_on_the_results": {"notes": ["Through its 3 C, Hf shares edges with 3 Nb, and corners with 6 Hf (Hf–C–Hf 89°) and 3 Nb. Through their 3 C, Nb1 and Nb2 each share edges with 3 Nb, and corners with 9 Nb (Nb–C–Nb 91 to 180°). Through its 3 C, Nb3 shares edges with 3 Hf, and corners with 3 Hf and 6 Nb (Nb–C–Nb 91°). That count leaves out Al.", "No lower state came from starting with parallel or opposed spins."]}, "run_times": {"relaxation_and_ground_state": ["The learned potential PET-MAD, first guess at the structure, which DFT may not use (8 atoms): 14 s on 4 vCPUs (AMD EPYC).", "r²SCAN single point, 10 runs: from 5 s (8 atoms, 288 k-points, light settings) to 54 s (16 atoms, 144 k-points, spin-polarised, light settings) on 4 vCPUs, summing to 3.5 min.", "r²SCAN relaxation (8 atoms, 432 k-points, 4 steps): 18 s on 4 vCPUs (Intel Xeon 6975P-C).", "r²SCAN single point with band energies (8 atoms, 441 k-points, bands at 192 k-points): 17 s on 4 vCPUs (Intel Xeon 6975P-C).", "r²SCAN single point with density of states (8 atoms, 162 k-points, 1,296-point k-mesh for the density of states): 29 s on 4 vCPUs (Intel Xeon Platinum 8259CL).", "r²SCAN+SOC single point with density of states (8 atoms, 162 k-points, 1,296-point k-mesh for the density of states): 4 s on one H100 GPU.", "Together these used 19 vCPU-minutes and 4 s of an H100."]}}